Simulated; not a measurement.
{"material": "amorphous Si₆₄Sr₂₉Ti₇ oxynitride with 30% N", "family": "silicate, aluminate and oxynitride glasses", "design": {"Al": 0, "Mg": 0, "Sr": 29, "La": 0, "Y": 0, "Sc": 0, "Ta": 0, "Ti": 7, "nitrogen": 30}, "nominal_atomic_percent": {"Si": 25.73, "Sr": 11.66, "Ti": 2.81, "O": 41.85, "N": 17.94}, "method": "A learned potential (a NEP fitted to r²SCAN) cooled 16 melts of about 401 atoms from 3902 K at 7 K/ps in LAMMPS. Anions were kept from pairing in the melts, and any percentage of N in the name is of the anions. The densities and neighbours are the potential's, at 300 K, over the 16 that stayed amorphous. The mean coordination counts the anions around a cation, which lie within 2.1 Å of Si, 3.3 Å of Sr and 2.55 Å of Ti, or 0.1 Å more for nitrogen. The neighbours are counted in the same way. The rest are means over small cells, which the potential quenched faster. r²SCAN in the DFT code relaxed the atoms without spin, in a cell whose volume the potential had set, and HSE06 was run on the result. A gap lies between a cell's highest filled and lowest empty levels at Γ, so tail and defect states count. The formation energy is from the elements' crystals and O₂ and N₂ molecules, with no correction. The quench is many orders of magnitude faster than any real melt's, and the glass has no hydrogen or pores, so a deposited film may be denser or lighter. This composition may crystallise, unmix or lose nitrogen when it is really melted.", "check_against_measurements": {"summary": "This method's density was compared with 56 measurements on bulk silicate, aluminate and oxynitride glasses, of which 23 were new after the potential's last refit. It was 4% low on average and 11% low at worst, in the only glass with Ta, and a change between two glasses was off by 3.7% (root mean square). Only one glass had Ti, and every one with nitrogen also had Mg, Sr, Sc, Y or La. The number density is the same quantity over the known mean mass, so it has the same errors. No deposited film was compared, and nor was any gap, formation energy or coordination number.", "properties": {"density": {"bar": "met", "least_change_taken_as_resolved": "8%"}, "number density": {"bar": "met", "least_change_taken_as_resolved": "8%"}}}, "density_g_per_cm3": {"mean": 3.285, "standard_error": 0.012}, "atoms_per_nm3": {"mean": 70.657, "standard_error": 0.253}, "mean_coordination": {"mean": 4.917, "standard_error": 0.013}, "formation_energy_ev_per_atom": {"mean": -2.462, "standard_error": 0.007}, "r2scan_gap_ev": {"mean": 2.383, "standard_error": 0.25}, "hse06_gap_ev": {"mean": 3.486, "standard_error": 0.271}, "each_glass_density_g_per_cm3": [3.31, 3.256, 3.366, 3.286, 3.256, 3.348, 3.29, 3.287, 3.22, 3.362, 3.293, 3.212, 3.273, 3.307, 3.257, 3.234], "neighbours": {"Si": {"O": {"number": 2.443, "distance_angstrom": 1.653}, "N": {"number": 1.562, "distance_angstrom": 1.718}}, "Sr": {"O": {"number": 5.214, "distance_angstrom": 2.692}, "N": {"number": 1.751, "distance_angstrom": 2.828}}, "Ti": {"O": {"number": 3.044, "distance_angstrom": 1.95}, "N": {"number": 1.735, "distance_angstrom": 1.998}}}, "small_cells": {"asked": 6, "relaxed": 6, "with_hse06": 6, "whose_relaxation_ended_early": 0, "with_crystalline_order": 0}, "run_times": ["a learned potential's quench at 7 K/ps in LAMMPS, 4 melts to a run, 4 runs (400 to 403 atoms): 4,733 to 5,326 s each on 4 vCPUs (AMD EPYC).", "a learned potential's quench of 6 small cells in LAMMPS (77 atoms): 280 s on 4 vCPUs (AMD EPYC).", "r²SCAN relaxation, 6 runs (77 to 80 atoms): 35 to 55 s each on 16 vCPUs (AMD EPYC).", "r²SCAN single point, 6 runs (77 to 80 atoms): 7 to 14 s each on 16 vCPUs (AMD EPYC).", "HSE06 single point, 6 runs (77 to 80 atoms): 15 to 23 s each on 16 vCPUs (AMD EPYC, Intel Xeon)."]}